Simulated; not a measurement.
{"material": "SrZr₀.₇₅Hf₀.₂₅O₃/BaZrO₃ on SrZr₀.₇₅Hf₀.₂₅O₃(001)", "family": "junctions of perovskite oxides", "design": {"substrate": "SrZr0.75Hf0.25O3", "face": "001", "first": "SrZr0.75Hf0.25O3", "second": "BaZrO3"}, "junction": "SrZr₀.₇₅Hf₀.₂₅O₃/BaZrO₃ on SrZr₀.₇₅Hf₀.₂₅O₃(001)", "structure": "perovskite", "substrate": "SrZr₀.₇₅Hf₀.₂₅O₃", "face": "(001)", "method": {"program": "dft", "version": "0.2.0 for most permittivities and relaxations of superlattices", "settings": "PAW at 520 eV. Each layer is relaxed in r²SCAN as a strained bulk crystal. Its band edges are those of a dielectric-dependent hybrid, which is PBE0 with its share of exact exchange set once to the inverse of the layer's electronic permittivity in r²SCAN. r²SCAN adds the shifts from a finer k-mesh and from spin–orbit coupling. The potentials at the atoms of an r²SCAN superlattice line up the two layers, whose middles are held while the interfaces relax, and the barriers are the mean of its two interfaces'."}, "check_against_measurements": {"summary": "The barrier for holes was compared with five measured junctions (Schafranek et al., 2011; Treske et al., 2015; Baniecki et al., 2017; Kim et al., 2019; Hoffmann et al., 2026), which are too few for a verdict. Two of the five are photoemission values that their authors think 0.3 and 0.4 eV too small, and two more junctions were left out since laboratories disagree. Its mean error was 0.58 eV in a value, more than the measured values' mean size of 0.34 eV, and 0.43 eV in a change between two junctions, which beats predicting no change (0.73 eV) only through one of the five. Two barriers calculated as 1.1 eV were measured as 0.16 and 0.30 eV, and one calculated as −0.54 eV as 0.15 eV. HSE06, which hadn't been chosen beforehand, did better on the same five, with 0.37 eV in a value and 0.16 eV in a change. The barrier for electrons did worse than predicting no change, with a mean error of 1.2 eV on six junctions, whose values were derived from valence offsets and gaps, or from tunnelling fits that their authors call underestimates (Kim et al., 2017 and 2019; Cho et al., 2021). Alloys and the gaps are unchecked.", "properties": {"barrier for holes": {"bar": "missed, with too few cases, an error in a change of 0.43 eV, against a bar of 0.35 and 0.73 for predicting no change, and an error in a value of 0.58 eV, against a bar of 0.17", "least_change_taken_as_resolved": "0.75 eV"}}, "failed": {"barrier for electrons": "an error in a change of 0.83 eV, against a bar of 0.13 and 0.27 for predicting no change"}}, "warnings": "An alloy is one small ordered cell, the interfaces are undoped, and the atoms don't vibrate. Whether a layer could be grown, or would relax its strain, separate or take another structure, is untested. Each bulk layer keeps a centre of inversion, so a ferroelectric is calculated unpolarised. The superlattice's free planes can polarise. In five junctions with a titanate, barring their moves in the plane changed the r²SCAN line-up by up to 0.05 eV. Relaxed in the DFT code's r²SCAN, eleven alloys' lattice constants lay from 0.1% below to 0.8% above the interpolated ones, so an alloy's strains can be out by that much. Two B cations in equal amounts are in rock-salt order, whose gap may be far from a random alloy's. The layers share an AO plane at one interface and a BO₂ plane at the other, and the barriers are the mean of the two. Those planes leave no charge even where the cations' valences differ, so any electron gas is left out.", "definitions": "The barrier for electrons is the second layer's conduction edge less the first's, and that for holes is the first's valence edge less the second's. Of the four methods, the last is the result, and the only one that the check against measurements speaks of. The substrate only sets the lattice in the plane. Strain is positive under tension, against a lattice that in an alloy is interpolated linearly between calculated ones.", "barriers_from_the_first_layer_into_the_second_eV": {"r²SCAN": {"electrons": -0.497, "holes": -0.035}, "HSE06": {"electrons": -0.55, "holes": -0.027}, "dielectric-dependent hybrid": {"electrons": -0.604, "holes": -0.125}, "that hybrid with spin–orbit coupling": {"electrons": -0.618, "holes": -0.127}}, "calculated_alignment": "straddling (type I)", "layers": [{"material": "SrZr₀.₇₅Hf₀.₂₅O₃", "is_an_ordered_model_of_an_alloy": true, "strains_along_the_cell_vectors_in_the_plane_percent": [0.0, 0.0], "principal_strains_in_the_plane_percent": [0.0, 0.0], "strain_along_the_growth_percent": -0.09, "mean_bonds_A": {"Zr–O": 2.099, "Hf–O": 2.086}, "mean_B_O_B_angles_degrees": {"in the plane": 156.6, "across the plane": 156.0}, "electronic_permittivity_r2scan": 4.2, "share_of_exact_exchange": 0.238, "orbitals_of_the_edges_r2scan": {"valence": {"O 2p": 0.988}, "conduction": {"O 2p": 0.023, "Zr 4d": 0.855, "Hf 5d": 0.12}}, "gap_eV": {"r²SCAN": 4.368, "HSE06": 5.393, "dielectric-dependent hybrid": 6.042, "that hybrid with spin–orbit coupling": 6.032}, "structure_before_relaxing_A": {"symbols": ["O", "O", "O", "O", "O", "O", "O", "O", "O", "O", "O", "O", "Zr", "Zr", "Zr", "Hf", "Sr", "Sr", "Sr", "Sr"], "cell": [[5.804, 0.0, 0.0], [0.0, 5.804, 0.0], [0.0, 0.0, 8.208]], "positions": [[1.3059, 1.5961, -0.205202], [4.2079, 1.3059, 0.205202], [1.5961, 4.4981, -0.205202], [4.4981, 4.2079, 0.205202], [0.290197, 0.0, 2.052], [2.611803, 2.902, 2.052], [1.3059, 1.5961, 4.309202], [4.2079, 1.3059, 3.898798], [1.5961, 4.4981, 4.309202], [4.4981, 4.2079, 3.898798], [-0.290197, 0.0, 6.156], [3.192197, 2.902, 6.156], [0.0, 0.0, 0.0], [2.902, 2.902, 0.0], [0.0, 0.0, 4.104], [2.902, 2.902, 4.104], [2.902, 0.0, 2.052], [0.0, 2.902, 2.052], [2.902, 0.0, 6.156], [0.0, 2.902, 6.156]]}, "structure_after_relaxing_A": {"symbols": ["O", "O", "O", "O", "O", "O", "O", "O", "O", "O", "O", "O", "Zr", "Zr", "Zr", "Hf", "Sr", "Sr", "Sr", "Sr"], "cell": [[5.804, 0.0, 0.0], [0.0, 5.804, 0.0], [0.001182, -0.001475, 8.200839]], "positions": [[1.2423, 1.660645, 7.882617], [4.14312, 1.240503, 0.31573], [1.662062, 4.562022, 7.885109], [4.562881, 4.14188, 0.318221], [0.427132, 0.10149, 2.051352], [2.480198, 2.998995, 2.059331], [1.267858, 1.646367, 4.415874], [4.157323, 1.264463, 3.786809], [1.647859, 4.538062, 4.41403], [4.537324, 4.156158, 3.784964], [5.37805, -0.102965, 6.149487], [3.324984, 2.803531, 6.141507], [0.0, 0.0, 0.0], [2.902, 2.902, 0.0], [0.000591, -0.000737, 4.100419], [2.902591, 2.901263, 4.100419], [2.936451, -0.163901, 2.0568], [-0.033305, 2.739216, 2.056202], [2.86873, 0.162426, 6.144039], [0.034487, 3.06331, 6.144637]]}}, {"material": "BaZrO₃", "is_an_ordered_model_of_an_alloy": false, "strains_along_the_cell_vectors_in_the_plane_percent": [-2.4, -2.4], "principal_strains_in_the_plane_percent": [-2.4, -2.4], "strain_along_the_growth_percent": 1.62, "mean_bonds_A": {"Zr–O": 2.091}, "mean_B_O_B_angles_degrees": {"in the plane": 165.7, "across the plane": 180.0}, "electronic_permittivity_r2scan": 4.51, "share_of_exact_exchange": 0.222, "orbitals_of_the_edges_r2scan": {"valence": {"O 2p": 0.986, "Ba 5p": 0.006}, "conduction": {"O 2p": 0.012, "Zr 4d": 0.988}}, "gap_eV": {"r²SCAN": 3.835, "HSE06": 4.816, "dielectric-dependent hybrid": 5.313, "that hybrid with spin–orbit coupling": 5.287}, "structure_before_relaxing_A": {"symbols": ["O", "O", "O", "O", "O", "O", "O", "O", "O", "O", "O", "O", "Zr", "Zr", "Zr", "Zr", "Ba", "Ba", "Ba", "Ba"], "cell": [[5.804, 0.0, 0.0], [0.0, 5.804, 0.0], [0.0, 0.0, 8.533719]], "positions": [[1.3059, 1.5961, -0.213351], [4.2079, 1.3059, 0.213351], [1.5961, 4.4981, -0.213351], [4.4981, 4.2079, 0.213351], [0.290189, 0.0, 2.13343], [2.611811, 2.902, 2.13343], [1.5961, 1.3059, 4.480211], [4.4981, 1.5961, 4.053508], [1.3059, 4.2079, 4.480211], [4.2079, 4.4981, 4.053508], [-0.290189, 0.0, 6.400289], [3.192189, 2.902, 6.400289], [0.0, 0.0, 0.0], [2.902, 2.902, 0.0], [0.0, 0.0, 4.266859], [2.902, 2.902, 4.266859], [2.902, 0.0, 2.13343], [0.0, 2.902, 2.13343], [2.902, 0.0, 6.400289], [0.0, 2.902, 6.400289]]}, "structure_after_relaxing_A": {"symbols": ["O", "O", "O", "O", "O", "O", "O", "O", "O", "O", "O", "O", "Zr", "Zr", "Zr", "Zr", "Ba", "Ba", "Ba", "Ba"], "cell": [[5.804, 0.0, 0.0], [0.0, 5.804, 0.0], [0.0, 0.000617, 8.546451]], "positions": [[1.269245, 1.633379, 8.54623], [4.171245, 1.269238, 0.000221], [1.632755, 4.535379, 8.54623], [4.534755, 4.171238, 0.000221], [0.000798, 0.000154, 2.136613], [2.901202, 2.902154, 2.136613], [1.632755, 1.269546, 4.273447], [4.534755, 1.633071, 4.273004], [1.269245, 4.171546, 4.273447], [4.171245, 4.535071, 4.273004], [5.803202, 0.000463, 6.409838], [2.902798, 2.902463, 6.409838], [-0.0, -0.0, -0.0], [2.902, 2.902, 0.0], [0.0, 0.000308, 4.273226], [2.902, 2.902308, 4.273226], [2.902469, 0.000154, 2.136613], [-0.000469, 2.902154, 2.136613], [2.901531, 0.000463, 6.409838], [0.000469, 2.902463, 6.409838]]}}], "superlattice": {"thicknesses_A": {"BaZrO₃": 23.5, "SrZr₀.₇₅Hf₀.₂₅O₃": 26.7}, "atoms_held": [1, 3, 6, 8, 11, 14, 17, 20, 23, 26, 29, 31, 34, 36, 39, 42, 45, 48, 51, 53, 56, 59, 63, 66, 70, 73, 76, 79, 82, 85, 89, 92, 95, 98, 102, 105, 108, 111, 115, 118], "structure_before_relaxing_A": {"symbols": ["O", "O", "O", "O", "O", "O", "O", "O", "O", "O", "O", "O", "O", "O", "O", "O", "O", "O", "O", "O", "O", "O", "O", "O", "O", "O", "O", "O", "O", "O", "O", "O", "O", "Zr", "Zr", "Zr", "Zr", "Zr", "Zr", "Zr", "Zr", "Zr", "Zr", "Zr", "Ba", "Ba", "Ba", "Ba", "Ba", "Ba", "Ba", "Ba", "Ba", "Ba", "Ba", "O", "O", "O", "O", "O", "O", "O", "O", "O", "O", "O", "O", "O", "O", "O", "O", "O", "O", "O", "O", "O", "O", "O", "O", "O", "O", "O", "O", "O", "O", "O", "O", "O", "O", "O", "O", "O", "O", "O", "Zr", "Zr", "Zr", "Zr", "Zr", "Zr", "Zr", "Zr", "Zr", "Zr", "Hf", "Hf", "Hf", "Sr", "Sr", "Sr", "Sr", "Sr", "Sr", "Sr", "Sr", "Sr", "Sr", "Sr", "Sr", "Sr"], "cell": [[5.804, 0.0, 0.0], [0.0, 5.804, 0.0], [0.003842, -0.003097, 50.155467]], "positions": [[1.273087, 1.629665, 50.155246], [1.269245, 1.633379, 8.54623], [1.269245, 1.633996, 17.092681], [4.171245, 1.269855, 8.546672], [4.171245, 1.270472, 17.093123], [1.636596, 4.531665, 50.155246], [1.632755, 4.535379, 8.54623], [1.632755, 4.535996, 17.092681], [4.534755, 4.171855, 8.546672], [4.534755, 4.172472, 17.093123], [0.000798, 0.000154, 2.136613], [5.804798, 0.000771, 10.683064], [5.804798, 0.001388, 19.229515], [2.901202, 2.902154, 2.136613], [2.901202, 2.902771, 10.683064], [2.901202, 2.903388, 19.229515], [1.632755, 1.269546, 4.273447], [1.632755, 1.270163, 12.819898], [1.632755, 1.27078, 21.366349], [4.534755, 1.633071, 4.273004], [4.534755, 1.633688, 12.819455], [4.534755, 1.634305, 21.365906], [1.269245, 4.171546, 4.273447], [1.269245, 4.172163, 12.819898], [1.269245, 4.17278, 21.366349], [4.171245, 4.535071, 4.273004], [4.171245, 4.535688, 12.819455], [4.171245, 4.536305, 21.365906], [5.803202, 0.000463, 6.409838], [5.803202, 0.00108, 14.956289], [2.902798, 2.902463, 6.409838], [2.902798, 2.90308, 14.956289], [2.902798, 2.903697, 23.50274], [0.0, 0.0, -0.0], [5.804, 0.000617, 8.546451], [5.804, 0.001234, 17.092902], [2.902, 2.902617, 8.546451], [2.902, 2.903234, 17.092902], [5.804, 0.000308, 4.273226], [5.804, 0.000925, 12.819677], [5.804, 0.001542, 21.366128], [2.902, 2.902308, 4.273226], [2.902, 2.902925, 12.819677], [2.902, 2.903542, 21.366128], [2.902469, 0.000154, 2.136613], [2.902469, 0.000771, 10.683064], [2.902469, 0.001388, 19.229515], [5.803531, 2.902154, 2.136613], [5.803531, 2.902771, 10.683064], [5.803531, 2.903388, 19.229515], [2.901531, 0.000463, 6.409838], [2.901531, 0.00108, 14.956289], [5.804469, 2.902463, 6.409838], [5.804469, 2.90308, 14.956289], [5.804469, 2.903697, 23.50274], [1.241414, 1.663448, 25.234728], [1.242596, 1.661973, 33.435567], [1.243778, 1.660498, 41.636406], [4.143416, 1.241831, 25.86868], [4.144598, 1.240356, 34.069519], [4.14578, 1.238881, 42.270358], [4.14312, 1.240503, 0.31573], [1.661176, 4.564825, 25.23722], [1.662358, 4.56335, 33.438059], [1.66354, 4.561875, 41.638898], [4.563177, 4.143208, 25.871171], [4.564359, 4.141733, 34.07201], [4.565541, 4.140258, 42.272849], [4.562881, 4.14188, 0.318221], [0.427428, 0.102818, 27.604302], [0.42861, 0.101343, 35.805141], [0.429792, 0.099868, 44.00598], [2.480494, 3.000323, 27.612281], [2.481676, 2.998848, 35.81312], [2.482858, 2.997373, 44.013959], [1.268154, 1.647695, 29.968824], [1.269336, 1.64622, 38.169663], [1.270518, 1.644745, 46.370502], [4.157619, 1.265791, 29.339759], [4.158801, 1.264316, 37.540598], [4.159983, 1.262841, 45.741437], [1.648155, 4.53939, 29.96698], [1.649337, 4.537915, 38.167819], [1.650519, 4.53644, 46.368658], [4.53762, 4.157486, 29.337914], [4.538802, 4.156011, 37.538753], [4.539984, 4.154536, 45.739592], [5.377164, 5.703838, 23.501598], [5.378346, 5.702363, 31.702437], [5.379528, 5.700888, 39.903276], [5.38071, 5.699413, 48.104115], [3.32528, 2.804859, 31.694457], [3.326462, 2.803384, 39.895296], [3.327644, 2.801909, 48.096135], [5.804296, 0.001328, 25.55295], [5.805478, -0.000147, 33.753789], [5.80666, -0.001622, 41.954628], [2.902296, 2.903328, 25.55295], [2.903478, 2.901853, 33.753789], [2.90466, 2.900378, 41.954628], [2.902, 2.902, 0.0], [5.804887, 0.000591, 29.653369], [5.806069, -0.000884, 37.854208], [5.807251, -0.002359, 46.055047], [2.902887, 2.902591, 29.653369], [2.904069, 2.901116, 37.854208], [2.905251, 2.899641, 46.055047], [2.936747, 5.641427, 27.60975], [2.937929, 5.639952, 35.810589], [2.939111, 5.638477, 44.011428], [5.770991, 2.740544, 27.609152], [5.772173, 2.739069, 35.809991], [5.773355, 2.737594, 44.01083], [2.867844, 0.165229, 23.49615], [2.869026, 0.163754, 31.696989], [2.870208, 0.162279, 39.897828], [2.87139, 0.160804, 48.098667], [0.034783, 3.064638, 31.697587], [0.035965, 3.063163, 39.898426], [0.037147, 3.061688, 48.099265]]}, "structure_after_relaxing_A": {"symbols": ["O", "O", "O", "O", "O", "O", "O", "O", "O", "O", "O", "O", "O", "O", "O", "O", "O", "O", "O", "O", "O", "O", "O", "O", "O", "O", "O", "O", "O", "O", "O", "O", "O", "Zr", "Zr", "Zr", "Zr", "Zr", "Zr", "Zr", "Zr", "Zr", "Zr", "Zr", "Ba", "Ba", "Ba", "Ba", "Ba", "Ba", "Ba", "Ba", "Ba", "Ba", "Ba", "O", "O", "O", "O", "O", "O", "O", "O", "O", "O", "O", "O", "O", "O", "O", "O", "O", "O", "O", "O", "O", "O", "O", "O", "O", "O", "O", "O", "O", "O", "O", "O", "O", "O", "O", "O", "O", "O", "O", "Zr", "Zr", "Zr", "Zr", "Zr", "Zr", "Zr", "Zr", "Zr", "Zr", "Hf", "Hf", "Hf", "Sr", "Sr", "Sr", "Sr", "Sr", "Sr", "Sr", "Sr", "Sr", "Sr", "Sr", "Sr", "Sr"], "cell": [[5.804, 0.0, 0.0], [0.0, 5.804, 0.0], [0.003842, -0.003097, 50.155467]], "positions": [[1.249885, 1.670434, 49.94892], [1.269245, 1.633379, 8.54623], [1.268956, 1.636254, 17.073477], [4.171245, 1.269855, 8.546672], [4.178479, 1.280963, 17.104602], [1.661953, 4.573466, 49.950687], [1.632755, 4.535379, 8.54623], [1.632048, 4.53855, 17.069775], [4.534755, 4.171855, 8.546672], [4.527234, 4.182322, 17.102345], [0.120135, 0.014827, 2.141695], [5.804798, 0.000771, 10.683064], [5.848216, -0.009774, 19.223332], [2.78188, 2.91632, 2.139255], [2.901202, 2.902771, 10.683064], [2.849195, 2.902364, 19.222647], [1.629229, 1.269792, 4.32834], [1.632755, 1.270163, 12.819898], [1.668855, 1.230139, 21.481109], [4.51542, 1.609443, 4.233081], [4.534755, 1.633688, 12.819455], [4.567408, 1.667093, 21.239959], [1.273005, 4.17177, 4.328171], [1.269245, 4.172163, 12.819898], [1.255721, 4.161495, 21.405245], [4.190889, 4.511509, 4.23258], [4.171245, 4.535688, 12.819455], [4.120417, 4.582783, 21.347516], [5.78001, 0.002665, 6.412567], [5.803202, 0.00108, 14.956289], [2.926017, 2.904931, 6.412051], [2.902798, 2.90308, 14.956289], [3.063763, 2.816732, 23.460176], [-0.02002, 0.032291, 0.003898], [5.804, 0.000617, 8.546451], [5.807706, 0.00414, 17.08817], [2.902, 2.902617, 8.546451], [2.897813, 2.906346, 17.088731], [5.813617, -0.003801, 4.277708], [5.804, 0.000925, 12.819677], [5.796699, 0.00799, 21.357697], [2.892612, 2.898206, 4.275713], [2.902, 2.902925, 12.819677], [2.913599, 2.905837, 21.359116], [2.90522, -0.008543, 2.15589], [2.902469, 0.000771, 10.683064], [2.902222, 0.010053, 19.229207], [5.802138, 2.893296, 2.156545], [5.803531, 2.902771, 10.683064], [5.806661, 2.916272, 19.201457], [2.905949, -0.006613, 6.412286], [2.901531, 0.00108, 14.956289], [5.800152, 2.895372, 6.412314], [5.804469, 2.90308, 14.956289], [5.811087, 2.911815, 23.450825], [1.22776, 1.681049, 25.436621], [1.242596, 1.661973, 33.435567], [1.244644, 1.663103, 41.635073], [4.148073, 1.220704, 25.772263], [4.144598, 1.240356, 34.069519], [4.146026, 1.242752, 42.271029], [4.124076, 1.238461, 0.155407], [1.747267, 4.623313, 25.290309], [1.662358, 4.56335, 33.438059], [1.663088, 4.56456, 41.637783], [4.598563, 4.114709, 25.799327], [4.564359, 4.141733, 34.07201], [4.565714, 4.143983, 42.273262], [4.584042, 4.138852, 0.157632], [0.391147, 0.042908, 27.614045], [0.42861, 0.101343, 35.805141], [0.427464, 0.108507, 44.002586], [2.52586, 3.022968, 27.621823], [2.481676, 2.998848, 35.81312], [2.48621, 3.005189, 44.01014], [1.26692, 1.648021, 29.946645], [1.269336, 1.64622, 38.169663], [1.25025, 1.674919, 46.352972], [4.154591, 1.253385, 29.337842], [4.158801, 1.264316, 37.540598], [4.148407, 1.260632, 45.763275], [1.656017, 4.536799, 29.977311], [1.649337, 4.537915, 38.167819], [1.672235, 4.56712, 46.34975], [4.556167, 4.137759, 29.369507], [4.538802, 4.156011, 37.538753], [4.552507, 4.151929, 45.761018], [5.576458, 5.81811, 23.460839], [5.378237, 5.705528, 31.707716], [5.379528, 5.700888, 39.903276], [5.44589, 5.725466, 48.103077], [3.327453, 2.792462, 31.699381], [3.326462, 2.803384, 39.895296], [3.266556, 2.828196, 48.092822], [5.845668, -0.031361, 25.558279], [5.805478, -0.000147, 33.753789], [5.806189, 0.001684, 41.952938], [2.896521, 2.882376, 25.568229], [2.903478, 2.901853, 33.753789], [2.904968, 2.903925, 41.951957], [2.924097, 2.934713, -0.002957], [5.803705, -0.007101, 29.661674], [5.806069, -0.000884, 37.854208], [5.816299, 0.003958, 46.050981], [2.914826, 2.903855, 29.663229], [2.904069, 2.901116, 37.854208], [2.894924, 2.906813, 46.048636], [2.934278, 5.651233, 27.584027], [2.937929, 5.639952, 35.810589], [2.939091, 5.644155, 44.014426], [5.795614, 2.734729, 27.617336], [5.772173, 2.739069, 35.809991], [5.772148, 2.741813, 44.013727], [2.954116, 0.051856, 23.433338], [2.870922, 0.163607, 31.699515], [2.870208, 0.162279, 39.897828], [2.89432, 0.157518, 48.115905], [0.038353, 3.062475, 31.695612], [0.035965, 3.063163, 39.898426], [0.01404, 3.05768, 48.117419]]}}, "run_times": ["r²SCAN relaxation of a strained layer in the DFT code, 4 runs (20 atoms): 43 to 111 s each on 16 vCPUs (AMD EPYC, Intel Xeon).", "r²SCAN bands and permittivity of a strained layer in the DFT code, 2 runs (20 atoms): 78 to 111 s each on 16 vCPUs (AMD EPYC).", "r²SCAN, HSE06, dielectric-dependent hybrid and spin–orbit levels of a strained layer in the DFT code, 2 runs (20 atoms): 244 to 284 s each on 16 vCPUs (Intel Xeon).", "r²SCAN relaxation of the superlattice (120 atoms): 257 s on 16 vCPUs (AMD EPYC)."]}